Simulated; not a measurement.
{"conductor": "CoSi2 (fluorite)", "space_group": "Fm-3m (225)", "shape": "a free-standing (110) film", "atoms_in_the_bare_cut's_repeat": "Co4Si8", "nominal_thickness_nm_at_r²SCAN's_lattice": 0.75, "series": ["The (110) films of CoSi2 (fluorite)", "Conductors' bare films of about 0.7 nm in thickness"], "about": "The ballistic conductance counts the channels that are open along the current, with the atoms at rest. It's the most that this perfect periodic structure could pass, with ideal contacts, and isn't a resistivity: a real line conducts far less once it's longer than a mean free path, and roughness can scatter its surface's states most.", "method": "Plane-wave PAW DFT in VASP, in r²SCAN, PBEsol and RPBE, at 450 eV, with the datasets Si and Co, about 15 Å of vacuum and no dipole correction. The structure is r²SCAN's, and in PBEsol and RPBE it's scaled evenly to that method's own bulk volume, without being relaxed again. The self-consistent run, which gives the work function, has a Gaussian smearing of 0.06 eV, and k-points that span 60 Å or more. In its fixed potential we took the bands and their slopes at 884 k-points in r²SCAN, on a mesh that is 3 times as fine near the Fermi level. Our own script then continued each level linearly across its cell of that mesh, found the chemical potential at 300 K, and averaged the number of open channels over the electrons' energies. The bulk's values are calculated likewise, along the same direction. The nominal thickness is that of a layer that holds the conductor's atoms at the bulk's mean volume for an atom. The excess energy is at 0 K, over as much of the bulk crystal as its atoms make. 1 fΩ m² is 10⁻¹⁵ Ω m², and one quantum is 77.5 µS.", "structure_found_by": "It's a flat cut through the crystal. It keeps r²SCAN's bulk lattice along its plane, in the shortest repeat. PBEsol relaxed all its atoms, both as cut and from a shaken start with no symmetry. The shaken one ended no lower, to within 5 meV, so r²SCAN then relaxed the other. Longer repeats and other packings weren't searched, so it needn't be the lowest form, and a real film might reconstruct or break up. r²SCAN's relaxation has 0.1 eV of smearing, and k-points that span 40 Å or more. With those it also tried a start with parallel moments and one with mixed signs. No moment of 0.1 μB stayed that lowers the cell by 3 meV, so the final runs start with no spin.", "tests": "Our sums gave free electrons' exact conductance within 1% in one, two and three dimensions, but they can miscount at a node or a small gap, usually upwards, unless the mesh there is very fine. Several metals' bulk conductances are within about 1% of those that a second code, our DFT code, gave by another method, and CoSi's and CuAl2's within 3%. A finer mesh moved most tested bulks' by at most about 1%. In seven films, of Cu, Ru, Mo, NiAl, MoP, CoSi and NbAs, a cutoff of 600 eV, 5 Å more vacuum, denser k-points or a finer mesh for the bands moved r²SCAN's conductance by at most 1.1%, its excess energy by 0.4% and its work function by 0.03 eV (0.7%). ", "lab_check": "The conductance hasn't been checked against measurements. The work functions missed our check, on 24 clean faces of ten elements, in films of 1.5 nm or more, against Derry, Kern and Worth's recommended values (as arXiv:1902.07811 quotes them). On average r²SCAN's were 0.28 eV (5.9%) off, PBEsol's 0.20 eV (4.2%) and RPBE's 0.41 eV (8.7%), mostly too low, where our mark was 5%. Their changes between faces were 38 to 43% off, against a mark of 35%, though about 89% had the right sign.", "results": {"r²SCAN": {"ballistic_conductance_along": {"[1-10]": {"in_quanta_of_2e2_over_h_per_nm_of_width": 7.36, "per_area_of_the_cross_section_per_fOhm_m2": 0.759, "the_bulk's_per_fOhm_m2": 0.799, "over_the_bulk's": 0.951, "quanta_with_the_chemical_potential_shifted_by_eV": {"-0.2": 5.83, "-0.1": 6.23, "+0.1": 8.02, "+0.2": 7.09}, "conductivity_over_the_bulk's_if_all_states_had_one_lifetime": 0.58}, "[001]": {"in_quanta_of_2e2_over_h_per_nm_of_width": 6.49, "per_area_of_the_cross_section_per_fOhm_m2": 0.669, "the_bulk's_per_fOhm_m2": 0.793, "over_the_bulk's": 0.844, "quanta_with_the_chemical_potential_shifted_by_eV": {"-0.2": 6.62, "-0.1": 6.31, "+0.1": 6.79, "+0.2": 6.36}, "conductivity_over_the_bulk's_if_all_states_had_one_lifetime": 0.461}}, "density_of_states_at_the_chemical_potential_per_eV_and_atom_of_the_conductor": 0.542, "the_bulk's_density_of_states": 0.32, "work_function_eV": 5.04, "excess_energy_eV_per_atom": 0.404, "excess_energy_per_nominal_surface_J_m2": 1.94}, "PBEsol": {"lengths_scaled_by": 0.9999, "ballistic_conductance_along": {"[1-10]": {"in_quanta_of_2e2_over_h_per_nm_of_width": 7.4, "per_area_of_the_cross_section_per_fOhm_m2": 0.763, "the_bulk's_per_fOhm_m2": 0.804, "over_the_bulk's": 0.949, "quanta_with_the_chemical_potential_shifted_by_eV": {"-0.2": 6.09, "-0.1": 6.18, "+0.1": 7.97, "+0.2": 6.92}, "conductivity_over_the_bulk's_if_all_states_had_one_lifetime": 0.579}, "[001]": {"in_quanta_of_2e2_over_h_per_nm_of_width": 6.71, "per_area_of_the_cross_section_per_fOhm_m2": 0.692, "the_bulk's_per_fOhm_m2": 0.806, "over_the_bulk's": 0.859, "quanta_with_the_chemical_potential_shifted_by_eV": {"-0.2": 6.78, "-0.1": 6.43, "+0.1": 6.94, "+0.2": 6.5}, "conductivity_over_the_bulk's_if_all_states_had_one_lifetime": 0.479}}, "density_of_states_at_the_chemical_potential_per_eV_and_atom_of_the_conductor": 0.577, "the_bulk's_density_of_states": 0.337, "work_function_eV": 5.02, "excess_energy_eV_per_atom": 0.413, "excess_energy_per_nominal_surface_J_m2": 1.99}, "RPBE": {"lengths_scaled_by": 1.0134, "ballistic_conductance_along": {"[1-10]": {"in_quanta_of_2e2_over_h_per_nm_of_width": 7.26, "per_area_of_the_cross_section_per_fOhm_m2": 0.738, "the_bulk's_per_fOhm_m2": 0.783, "over_the_bulk's": 0.943, "quanta_with_the_chemical_potential_shifted_by_eV": {"-0.2": 5.86, "-0.1": 6.1, "+0.1": 7.77, "+0.2": 6.5}, "conductivity_over_the_bulk's_if_all_states_had_one_lifetime": 0.566}, "[001]": {"in_quanta_of_2e2_over_h_per_nm_of_width": 6.57, "per_area_of_the_cross_section_per_fOhm_m2": 0.669, "the_bulk's_per_fOhm_m2": 0.787, "over_the_bulk's": 0.85, "quanta_with_the_chemical_potential_shifted_by_eV": {"-0.2": 6.47, "-0.1": 6.37, "+0.1": 6.83, "+0.2": 6.29}, "conductivity_over_the_bulk's_if_all_states_had_one_lifetime": 0.463}}, "density_of_states_at_the_chemical_potential_per_eV_and_atom_of_the_conductor": 0.615, "the_bulk's_density_of_states": 0.354, "work_function_eV": 4.83, "excess_energy_eV_per_atom": 0.328, "excess_energy_per_nominal_surface_J_m2": 1.54}}, "agreement_on_the_conductance_per_area": {"[1-10]": {"range_across_methods_as_percent_of_their_mean": 3, "it_is": "below the bulk's in every method"}, "[001]": {"range_across_methods_as_percent_of_their_mean": 3, "it_is": "below the bulk's in every method"}}, "inside_the_film": {"about": "In r²SCAN. The shares of the conductance along [1-10] weigh each state by its projections on the atoms' spheres, which favour d orbitals.", "layers": 4, "spacings_of_the_top_layers_in_the_bulk_and_here_A": [[1.878, 1.836], [1.878, 1.908], [1.878, 1.836]], "percent_of_the_conductance_by_layer_from_the_top": [["CoSi2", 29.9], ["CoSi2", 20.1], ["CoSi2", 20.1], ["CoSi2", 29.9]]}, "structure_in_r²SCAN": {"repeat_A": [[3.757, 0.0, 0.0], [0.0, 5.3132, 0.0]], "currents'_directions": {"[1-10]": [1.0, 0.0, 0.0], "[001]": [0.0, 1.0, 0.0]}, "atoms_A": [["Si", 0.0, 3.985, 7.54], ["Si", 0.0, 1.328, 7.54], ["Co", 1.878, 2.657, 7.45], ["Si", 1.878, 1.338, 9.323], ["Si", 1.878, 3.975, 9.323], ["Co", 0.0, 0.0, 9.391], ["Si", 0.0, 3.995, 11.277], ["Si", 0.0, 1.318, 11.277], ["Co", 1.878, 2.657, 11.209], ["Si", 1.878, 1.328, 13.06], ["Si", 1.878, 3.985, 13.06], ["Co", 0.0, 0.0, 13.15]]}, "run_times": ["r²SCAN relaxation of a bulk crystal, in VASP, 2 runs (3 atoms): 20 to 49 s each on 16 vCPUs (AMD EPYC).", "r²SCAN bands of a bulk crystal, in VASP (3 atoms): 301 s on 32 vCPUs (AMD EPYC).", "PBEsol relaxation of a bulk crystal, in VASP, 2 runs (3 atoms): 12 to 26 s each on 16 vCPUs (AMD EPYC).", "PBEsol bands of a bulk crystal, in VASP (3 atoms): 138 s on 32 vCPUs (AMD EPYC).", "RPBE relaxation of a bulk crystal, in VASP, 2 runs (3 atoms): 9 to 20 s each on 16 vCPUs (AMD EPYC).", "RPBE bands of a bulk crystal, in VASP (3 atoms): 169 s on 32 vCPUs (AMD EPYC).", "PBEsol relaxation of a film, in VASP, 2 runs (12 atoms): 96 to 247 s each on 16 vCPUs (AMD EPYC).", "r²SCAN relaxation of a film, in VASP (12 atoms): 397 s on 16 vCPUs (AMD EPYC).", "r²SCAN single point of a film, in VASP, 2 runs (12 atoms): 669 to 697 s each on 16 vCPUs (AMD EPYC).", "r²SCAN bands of a film, in VASP (12 atoms): 4,240 s on 16 vCPUs (Intel Xeon).", "r²SCAN single point of a bulk crystal, in VASP (3 atoms): 218 s on 16 vCPUs (AMD EPYC).", "PBEsol bands of a film, in VASP (12 atoms): 2,248 s on 16 vCPUs (Intel Xeon).", "PBEsol single point of a bulk crystal, in VASP (3 atoms): 67 s on 16 vCPUs (AMD EPYC).", "RPBE bands of a film, in VASP (12 atoms): 3,669 s on 16 vCPUs (AMD EPYC).", "RPBE single point of a bulk crystal, in VASP (3 atoms): 69 s on 16 vCPUs (AMD EPYC)."]}